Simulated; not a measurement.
{"material": "amorphous SiO₂/largely crystalline HfO₂ with an oxide layer of 75% Gd and 25% Lu", "family": "dipole layers between amorphous silica and largely crystalline hafnia", "design": {"dopant": "Gd", "codopant": "Lu", "share": 25}, "added_cations_1e14_per_cm2": {"Gd": 5.44, "Lu": 1.81}, "method": "Learned potentials made this structure. NEP89 quenched the two films, and PET-MAD relaxed them, and then, with every mass set to 25 u, melted the middle of the stack at 5000 K, held it at 3200 K for 4.5 ps, cooled it to 1400 K in 9 ps and then to 100 K, and relaxed it. r²SCAN in VASP at 420 eV (PAW, Γ point, dipole correction) then relaxed it for up to 12 steps, towards 0.12 eV/Å. Atoms tagged 0 stayed where the potentials put them, and those tagged 2 moved as one body. A threshold shift is the vacuum step of a blank, which is the same stack with a layer of HfO₂, less this stack's. The learned potential is poor for open 4f shells, so it melted Y in place of Gd, and only the DFT relaxation tells the two apart. There Gd is trivalent, with its 4f electrons held in the core, so their levels are left out of the gap. Our DFT code has no PAW file of Eu, Gd or Yb with 4f in the core, so VASP calculated these cells. The undoped ones are our DFT code's.", "check_against_measurements": "This method missed its check: for six elements, differences between mean shifts were 0.32 V off, where 0.25 was allowed and predicting no change gives 0.44. That supports a large change's direction, and not its size. The other quantities are unchecked. Measured with Gd alone, in other stacks: about −0.35 V from a cap of unknown dose, though +0.11 V without the gate's silicon overlayer (Caraveo-Frescas et al., Applied Physics Letters, 2012). No measured shift was compared for Lu.", "limits": "There is no silicon channel, gate metal or fixed charge, and the layer was put at the interface by hand. The potentials have no explicit long-range electrostatics. PET-MAD's energies favour large dipoles more than r²SCAN's do, so it probably exaggerates differences between layers. The slab's free faces can set its gap. The melt's height is fixed by an assumed volume for each oxide, which the added thickness mostly repeats.", "note": "This is one small glass. Its step scatters from glass to glass by 0.6 to 1.2 V, depending on the layer, so only the mean of many is a prediction. A state's shares are of its weight inside VASP's PAW spheres, and another division would give other shares.", "zero_of_the_shifts": "The blank only adds HfO₂ to HfO₂, which should shift nothing, yet its vacuum step lies 0.26 ± 0.05 V from that of the stack with no layer, for an unknown cause. So the zero of these shifts is unsure by about that much, and those from the blank were mostly more negative than the measured ones.", "threshold_shift_of_all_cells_V": {"mean": -0.464, "standard_error": 0.085, "cells": 128, "mean_from_the_stack_with_no_layer": -0.2}, "r2SCAN": {"vacuum_step_hafnia_less_silica_eV": -0.659, "slab_gap_eV": 3.874, "highest_filled_state_shares": {"O": 0.87, "Si": 0.0, "Hf": 0.13, "Lu": 0.0, "Gd": 0.0}, "lowest_empty_state_shares": {"O": 0.22, "Si": 0.02, "Hf": 0.31, "Lu": 0.06, "Gd": 0.4}, "threshold_shift_V": -0.608, "largest_force_left_eV_per_angstrom": 0.135, "dopants": {"Gd": {"effective_coordination_number": 5.35, "oxygen_bond_angstrom": 2.306, "share_of_its_oxygens_on_Si": 0.48, "share_of_its_oxygens_on_Hf": 0.43}, "Lu": {"effective_coordination_number": 4.58, "oxygen_bond_angstrom": 2.148, "share_of_its_oxygens_on_Si": 0.6, "share_of_its_oxygens_on_Hf": 0.3}}, "Si_O_Si_bridges": 41, "oxygens_on_one_Si": 14, "O_O_bonds": 0}, "structure_from_the_learned_potentials": {"cell_angstrom": [10.5, 10.5, 29.0], "elements": "O O Si O O O O O O Si Si O Si Si Si O O O Si O O O Si O O O Si Si O O Si O O O Si O Si O O Si O O O O O Si O Si O Si Si O O Si Si Si O O O O O Si O O O O Si Si O O O O Hf O O Hf Hf O O Hf O O O Hf O O O O O O O O O Hf O O O Hf Hf O O Hf O Hf O O Hf O Hf O Hf O O O Hf O Hf Hf O O O O O Hf Hf O Hf Hf Hf Hf O O O O O O Hf O O O O Hf O O Lu O O Gd O Gd O O O Lu Gd O Gd O O Gd O O Gd O", "tags": "01111011100000101111101111100001011011100010001001100011011011101101010121122121111122211211222211222111122221212111122222112112111111221122222211111111111111111111", "positions_angstrom": [[4.499, 5.243, 7.917], [1.987, 2.475, 9.522], [6.742, 1.468, 11.135], [0.271, 6.692, 15.532], [4.787, 6.836, 12.667], [5.368, 9.921, 7.747], [8.265, 1.785, 10.727], [0.712, 8.544, 10.279], [10.35, 7.821, 12.588], [0.792, 3.009, 8.568], [7.914, 2.068, 6.293], [8.447, 5.785, 8.427], [2.76, 0.124, 5.553], [0.438, 2.083, 5.783], [7.905, 5.835, 9.905], [2.792, 8.955, 5.14], [4.091, 4.028, 13.13], [8.991, 6.755, 10.662], [0.325, 8.059, 16.399], [7.868, 4.357, 10.519], [8.606, 9.204, 10.973], [0.823, 3.657, 5.398], [4.49, 7.738, 11.368], [5.982, 1.088, 9.751], [6.764, 0.225, 12.144], [1.73, 0.292, 11.114], [2.214, 1.828, 10.989], [3.788, 9.513, 7.941], [1.086, 4.467, 7.849], [6.609, 2.054, 5.288], [2.963, 7.455, 5.97], [3.984, 6.828, 10.098], [4.731, 3.863, 5.663], [8.226, 1.006, 15.767], [4.856, 5.593, 9.488], [4.02, 1.155, 5.135], [4.609, 3.345, 11.765], [3.554, 7.562, 18.029], [5.847, 8.607, 11.093], [8.201, 5.135, 6.97], [9.337, 1.757, 5.54], [6.716, 5.608, 6.401], [3.063, 8.525, 11.746], [8.079, 3.522, 6.997], [2.84, 0.066, 7.172], [6.01, 0.874, 8.163], [6.345, 6.207, 9.749], [5.057, 2.26, 5.821], [9.622, 5.495, 6.199], [2.134, 9.308, 10.62], [6.703, 0.596, 16.099], [3.342, 8.028, 7.448], [1.396, 0.926, 5.093], [5.08, 5.308, 6.388], [0.364, 3.362, 13.076], [8.97, 3.22, 10.752], [7.493, 1.018, 7.484], [3.759, 2.005, 11.388], [6.114, 2.726, 11.952], [1.676, 6.366, 5.987], [4.591, 4.314, 10.448], [7.203, 9.205, 11.823], [10.037, 3.215, 9.553], [4.261, 6.503, 5.59], [3.253, 9.546, 9.466], [0.896, 4.835, 13.503], [0.707, 5.04, 6.337], [9.837, 8.101, 11.105], [0.707, 1.94, 7.365], [1.389, 2.647, 12.086], [5.08, 1.998, 7.434], [5.762, 1.91, 15.709], [9.002, 4.666, 22.368], [7.437, 8.283, 18.61], [10.328, 2.64, 18.996], [3.75, 2.08, 23.474], [7.25, 2.08, 23.476], [7.207, 5.208, 18.463], [5.5, 6.029, 23.849], [1.999, 8.944, 18.512], [1.968, 7.508, 20.006], [1.502, 2.832, 16.815], [9.213, 7.519, 20.241], [5.62, 8.706, 18.25], [0.246, 8.803, 22.092], [9.003, 3.224, 23.898], [3.75, 8.802, 22.089], [5.742, 7.297, 16.713], [5.469, 2.129, 19.997], [3.754, 6.08, 21.89], [8.925, 4.024, 16.413], [3.535, 4.997, 18.291], [7.245, 8.801, 22.091], [8.995, 9.915, 22.375], [7.248, 6.082, 21.89], [8.996, 0.78, 23.848], [1.943, 4.937, 20.275], [0.231, 6.407, 19.784], [5.498, 9.918, 22.378], [7.255, 3.552, 22.082], [1.999, 3.222, 23.892], [0.316, 0.912, 19.782], [3.861, 2.509, 18.1], [5.599, 3.732, 18.656], [9.098, 4.977, 20.222], [0.251, 6.083, 21.889], [5.503, 4.668, 22.367], [5.499, 0.784, 23.855], [0.247, 7.325, 23.478], [8.952, 0.164, 20.13], [3.749, 7.326, 23.478], [0.68, 0.068, 18.008], [8.994, 8.47, 23.903], [7.44, 2.613, 18.611], [8.92, 4.001, 18.431], [3.72, 10.116, 17.964], [7.451, 6.71, 19.836], [0.249, 2.079, 23.472], [1.998, 6.026, 23.845], [3.753, 3.55, 22.08], [1.999, 0.78, 23.845], [0.246, 0.832, 21.889], [5.477, 10.09, 20.108], [7.094, 0.849, 19.65], [7.245, 7.326, 23.479], [2.838, 4.904, 15.516], [1.895, 3.572, 18.674], [1.998, 9.914, 22.373], [4.109, 6.107, 16.637], [3.67, 6.323, 19.852], [5.828, 9.778, 15.48], [5.385, 4.422, 16.528], [2.065, 10.129, 20.195], [5.256, 4.833, 20.253], [3.756, 0.832, 21.891], [1.998, 8.469, 23.901], [3.823, 1.002, 19.636], [2.119, 2.099, 19.983], [7.246, 0.832, 21.892], [0.251, 3.552, 22.078], [5.496, 8.473, 23.907], [2.002, 4.666, 22.367], [8.999, 6.028, 23.847], [5.501, 3.226, 23.893], [3.598, 9.678, 15.74], [1.74, 8.871, 16.323], [7.519, 5.946, 14.553], [0.508, 4.505, 15.793], [6.525, 0.191, 17.747], [0.239, 0.833, 15.918], [2.572, 0.857, 15.223], [0.351, 5.034, 18.132], [0.317, 7.759, 18.005], [9.17, 7.402, 14.195], [3.616, 2.71, 15.816], [9.483, 3.52, 12.249], [7.148, 3.872, 15.28], [7.506, 8.454, 13.215], [3.747, 7.395, 15.01], [2.897, 5.868, 13.537], [9.751, 9.004, 15.639], [0.106, 2.585, 14.465], [5.994, 7.566, 14.514], [5.414, 7.39, 19.834]]}, "structure_after_r2SCAN": {"cell_angstrom": [10.5, 10.5, 29.0], "elements": "O O Si O O O O O O Si Si O Si Si Si O O O Si O O O Si O O O Si Si O O Si O O O Si O Si O O Si O O O O O Si O Si O Si Si O O Si Si Si O O O O O Si O O O O Si Si O O O O Hf O O Hf Hf O O Hf O O O Hf O O O O O O O O O Hf O O O Hf Hf O O Hf O Hf O O Hf O Hf O Hf O O O Hf O Hf Hf O O O O O Hf Hf O Hf Hf Hf Hf O O O O O O Hf O O O O Hf O O Lu O O Gd O Gd O O O Lu Gd O Gd O O Gd O O Gd O", "tags": "01111011100000101111101111100001011011100010001001100011011011101101010121122121111122211211222211222111122221212111122222112112111111221122222211111111111111111111", "positions_angstrom": [[4.499, 5.243, 7.917], [1.963, 2.497, 9.556], [6.718, 1.441, 11.13], [0.178, 6.589, 15.598], [4.7, 6.866, 12.755], [5.368, 9.921, 7.747], [8.228, 1.752, 10.673], [0.676, 8.544, 10.314], [10.3, 7.785, 12.638], [0.792, 3.009, 8.568], [7.914, 2.068, 6.293], [8.447, 5.785, 8.427], [2.76, 0.124, 5.553], [0.438, 2.083, 5.783], [7.9, 5.83, 9.907], [2.792, 8.955, 5.14], [4.085, 4.031, 13.108], [8.972, 6.764, 10.66], [0.234, 7.91, 16.534], [7.885, 4.356, 10.527], [8.572, 9.193, 11.038], [0.823, 3.657, 5.398], [4.447, 7.73, 11.425], [5.953, 1.057, 9.751], [6.74, 0.223, 12.172], [1.693, 0.3, 11.11], [2.195, 1.83, 11.018], [3.788, 9.513, 7.941], [1.086, 4.467, 7.849], [6.609, 2.054, 5.288], [2.963, 7.455, 5.97], [3.975, 6.817, 10.138], [4.731, 3.863, 5.663], [8.161, 0.744, 15.993], [4.841, 5.594, 9.498], [4.02, 1.155, 5.135], [4.599, 3.338, 11.752], [3.422, 7.431, 18.22], [5.822, 8.581, 11.156], [8.201, 5.135, 6.97], [9.337, 1.757, 5.54], [6.716, 5.608, 6.401], [3.036, 8.554, 11.746], [8.079, 3.522, 6.997], [2.84, 0.066, 7.172], [6.01, 0.874, 8.163], [6.338, 6.192, 9.748], [5.057, 2.26, 5.821], [9.622, 5.495, 6.199], [2.105, 9.315, 10.621], [6.594, 0.484, 16.299], [3.342, 8.028, 7.448], [1.396, 0.926, 5.093], [5.08, 5.308, 6.388], [0.303, 3.258, 13.133], [8.953, 3.176, 10.73], [7.493, 1.018, 7.484], [3.751, 1.994, 11.374], [6.102, 2.714, 11.929], [1.676, 6.366, 5.987], [4.578, 4.296, 10.426], [7.17, 9.188, 11.891], [10.013, 3.195, 9.525], [4.261, 6.503, 5.59], [3.213, 9.544, 9.452], [0.767, 4.748, 13.591], [0.707, 5.04, 6.337], [9.808, 8.098, 11.149], [0.707, 1.94, 7.365], [1.408, 2.629, 12.159], [5.08, 1.998, 7.434], [5.761, 1.878, 15.962], [8.849, 4.51, 22.5], [7.265, 8.12, 18.785], [10.186, 2.47, 19.113], [3.598, 1.923, 23.605], [7.098, 1.924, 23.607], [7.074, 5.036, 18.6], [5.347, 5.872, 23.98], [1.854, 8.793, 18.681], [1.811, 7.345, 20.153], [1.38, 2.72, 16.961], [9.062, 7.336, 20.36], [5.448, 8.549, 18.48], [0.094, 8.647, 22.224], [8.85, 3.068, 24.029], [3.597, 8.646, 22.221], [5.556, 7.255, 16.859], [5.335, 1.966, 20.143], [3.601, 5.924, 22.021], [8.768, 3.835, 16.556], [3.317, 4.881, 18.392], [7.092, 8.645, 22.222], [8.842, 9.759, 22.507], [7.095, 5.926, 22.021], [8.843, 0.624, 23.979], [1.798, 4.773, 20.418], [0.085, 6.245, 19.93], [5.345, 9.762, 22.51], [7.102, 3.396, 22.213], [1.846, 3.065, 24.023], [0.172, 0.756, 19.923], [3.735, 2.388, 18.284], [5.489, 3.554, 18.812], [8.946, 4.803, 20.367], [0.098, 5.926, 22.02], [5.35, 4.512, 22.498], [5.346, 0.627, 23.986], [0.094, 7.169, 23.61], [8.811, 0.019, 20.285], [3.596, 7.17, 23.61], [0.513, -0.116, 18.17], [8.842, 8.314, 24.034], [7.328, 2.452, 18.822], [8.792, 3.836, 18.582], [3.568, 9.984, 18.146], [7.3, 6.532, 19.979], [0.096, 1.923, 23.604], [1.845, 5.87, 23.976], [3.6, 3.394, 22.211], [1.846, 0.624, 23.977], [0.094, 0.675, 22.02], [5.326, 9.942, 20.272], [6.958, 0.69, 19.813], [7.092, 7.17, 23.611], [2.737, 4.794, 15.608], [1.741, 3.43, 18.823], [1.845, 9.757, 22.505], [3.955, 6.014, 16.776], [3.503, 6.153, 19.99], [5.694, 9.758, 15.57], [5.24, 4.377, 16.689], [1.908, 9.975, 20.348], [5.084, 4.658, 20.371], [3.603, 0.675, 22.022], [1.845, 8.313, 24.032], [3.677, 0.865, 19.803], [1.963, 1.936, 20.101], [7.093, 0.676, 22.023], [0.098, 3.395, 22.209], [5.343, 8.317, 24.039], [1.849, 4.509, 22.498], [8.846, 5.872, 23.978], [5.348, 3.07, 24.024], [3.475, 9.544, 15.936], [1.65, 8.712, 16.497], [7.473, 5.991, 14.717], [0.358, 4.368, 15.895], [6.372, 0.036, 17.919], [-0.05, 0.665, 16.071], [2.517, 0.707, 15.377], [0.184, 4.875, 18.284], [0.206, 7.579, 18.131], [9.118, 7.37, 14.252], [3.487, 2.577, 16.003], [9.468, 3.398, 12.235], [6.985, 3.899, 15.41], [7.472, 8.439, 13.286], [3.619, 7.292, 15.144], [2.802, 5.791, 13.63], [9.663, 8.872, 15.779], [0.015, 2.451, 14.503], [5.89, 7.591, 14.644], [5.26, 7.206, 20.011]]}, "run_times": ["melt and quench of 2 cells with the learned potential PET-MAD, 64 runs (164 atoms): 1,991 to 5,593 s each on 4 vCPUs (AMD EPYC, Intel Xeon).", "r²SCAN relaxation in VASP, 128 runs (164 atoms): 2,190 to 6,919 s each on 16 vCPUs (AMD EPYC, Intel Xeon).", "a step, with no result as it stopped with an error, 8 runs: 3,705 to 4,633 s each on 16 vCPUs (AMD EPYC, Intel Xeon)."]}